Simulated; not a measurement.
{"formula": "La2RhN3", "space_group": "Immm", "property": "surface energy and work function", "of": {"face": "(0 1 1)", "terminations": ["N, with Rh at 0.60 Å beneath it as cut", "La, with N at 0.55 Å beneath it as cut"]}, "method": {"name": "r²SCAN on a slab", "program": "dft", "known_error": "In our r²SCAN tests, work functions were 0.2 eV too low on average and up to 0.7 (37 faces of 16 crystals), and five elements' mean surface energies within 21% of measurement; compounds' are untested."}, "notes": ["The surface stress is rough: in our test on one face of a metal, it went from 0.8 to 1.9 N/m with the mesh and the thickness.", "The cut breaks 19.6 La–N (2.43 to 2.65 Å), 15.7 La–La (3.72 to 3.77 Å), 15.7 La–Rh (3.32 Å) and 3.9 Rh–N (1.89 Å) bonds per nm², for the two new faces together.", "The slab's two sides differ, so its energy and stress are their means, and any pair of numbers is in the order of the terminations.", "The slab is bare and stoichiometric. A learned potential (PET-OMat) chose its cut and starting positions, from which r²SCAN relaxed it, with its middle held. A reconstruction may have been missed, and no other thickness was tried."], "caution": "Some of these results are doubtful; see the notes after them.", "values": {"mean_surface_energy_J_per_m2": 1.57, "work_function_eV": [4.91, 2.02], "mean_tensile_surface_stress_averaged_over_directions_N_per_m": 2.4, "outer_atoms_move_out_from_slab_middle_A": [{"N": -0.18}, {"La": -0.2}]}, "structure": {"cell": {"a": 3.714, "b": 3.77, "c": 13.232}, "sites": [["La", "4i", 0, 0, 0.349], ["Rh", "2a", 0, 0, 0], ["N", "2d", 0.5, 0, 0.5], ["N", "4i", 0, 0, 0.1653]], "relaxed_in": "r²SCAN", "starting_structure": "a guess, made by putting other elements into another crystal's structure, and relaxing or resizing it with learned potentials", "slab": {"atoms": 24, "thickness_A": 14.5, "surface_cell": {"a": 3.71, "b": 7.13, "gamma": 74.9}}}, "ground_state": {"method": "r²SCAN", "program": "dft", "energy_above_hull_meV_per_atom": 0, "magnetic_order": "none"}, "notes_on_the_results": {"notes": ["Relaxing forms new Rh–N bonds of 1.96 Å in place of severed ones.", "It moves N atoms by up to 2.8 Å, so the values are of a face that has rearranged, and may no longer end as it was cut.", "Another cut of this face gives 1.43 J/m², as the mean of its two sides."]}, "run_times": {"this_property": ["The learned potential PET-OMat, first guess at the structure, which DFT may not use (6 atoms): 17 s on 4 vCPUs (AMD EPYC).", "The learned potential PET-OMat, screening and relaxations of candidate slabs, 4 runs (at most 112 atoms): from 33 s (1 face) to 2.9 min (12 faces) on 16 vCPUs, summing to 5.5 min.", "r²SCAN relaxation in a fixed cell, 5 runs (cell with vacuum): from 9 s (12 atoms, 100 k-points, 4 steps) to 5.5 min (48 atoms, 30 k-points, 7 steps) on 16 vCPUs, summing to 10 min.", "r²SCAN single point (12 atoms, 225 k-points, cell with vacuum): 49 s on 4 vCPUs (Intel Xeon).", "r²SCAN single point, 9 runs: from 17 s (6 atoms, 2,280 k-points) to 3.0 min (48 atoms, 64 k-points, cell with vacuum) on 16 vCPUs, summing to 8.8 min.", "Together these used 6.7 vCPU-hours.", "These runs were for 5 cuts of its faces together."]}}